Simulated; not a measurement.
{"formula": "KZnSbS3", "space_group": "P2_1/m", "property": "Bader charges", "method": {"name": "r²SCAN+rVV10, with Bader's analysis of the density", "program": "our DFT code", "known_error": "In our tests on over 100 crystals, our DFT code's and VASP's mean charges of an element differed by 0.01 e in the median, and by about 0.3 e at most, in perchlorates, where our DFT code's match a calculation with all the electrons."}, "notes": ["Sites are numbered by element in the order of the structure's list, and are given only where an element's atoms differ by 0.05 e or more.", "A Bader charge is not an oxidation state: in a salt it's usually smaller, and in an alloy it also counts how the atoms share the space.", "Our own script averages the atoms' charges, and gives any maximum of the density on a bond between two like atoms of a non-metal or metalloid to those atoms.", "The values leave out spin–orbit coupling.", "The remaining notes are on the crystal's structure and ground state.", "The gap in r²SCAN+rVV10 is typically 20 to 30% too narrow, by our tests."], "values": {"mean_charges_e": {"K": 0.83, "Zn": 0.91, "Sb": 1.3, "S": -1.01}, "charges_of_unlike_sites_e": {"S1": -1.01, "S2": -0.95, "S3": -1.07}, "mean_basin_volumes_Å3": {"K": 20.8, "Zn": 13.1, "Sb": 22.7, "S": 30.5}}, "structure": {"cell": {"a": 8.931, "b": 3.913, "c": 9.2, "beta": 99.25}, "sites": [["K", "2e", 0.1538, 0.25, 0.2063], ["Zn", "2e", 0.0967, 0.25, 0.5938], ["Sb", "2e", 0.6388, 0.25, 0.15], ["S", "2e", 0.1534, 0.25, 0.8516], ["S", "2e", 0.5939, 0.25, 0.8811], ["S", "2e", 0.8258, 0.25, 0.5145]], "relaxed_in": "r²SCAN+rVV10", "starting_structure": "a calculated one from the Alexandria database"}, "ground_state": {"method": "r²SCAN+rVV10", "program": "our DFT code", "energy_above_hull_meV_per_atom": 57, "magnetic_order": "none"}, "notes_on_the_results": {"notes": ["The basins leave out 7% of the cell, where the density is under 0.001 electrons per bohr³."]}, "run_times": {"this_property": ["Our DFT code, r²SCAN+rVV10 single point with Bader charges (12 atoms, 120 k-points): 11 s on 16 vCPUs (Intel Xeon)."]}}